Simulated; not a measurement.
{"formula": "La3BiO4Br4", "space_group": "Pmm2", "property": "refractive index and optical absorption", "method": {"name": "r²SCAN+rVV10 by independent particles, moved to HSE06's gap, without excitons, local fields, phonons or spin–orbit coupling", "program": "dft", "known_error": "In our tests on 54 crystals with direct gaps over 1.2 eV, it missed the refractive index measured below the gap by 3% on average, while Abbe numbers were about a quarter too high, and absorption near the edge was often only half the measured."}, "notes": ["If p, d or f levels of Bi form a band edge, spin–orbit coupling mixes them, which can brighten a weak or forbidden transition, though not one that parity forbids, and can shrink the spread between polarisations. r²SCAN+rVV10 misplaces the f levels of La, so the transitions from or to them are unreliable.", "The onsets share the error of HSE06's gap. In our tests on 56 compounds of Tl, Pb or Bi, HSE06 without spin–orbit coupling missed the measured gap by 0.5 eV on average, and was usually too wide.", "Coordinates of k are in the reciprocal axes of the conventional cell.", "The remaining notes are on the crystal's structure and ground state.", "Without spin–orbit coupling, a wide gap in r²SCAN+rVV10 of an oxide of Bi is typically within about 10% of the measured edge of absorption.", "With spin–orbit coupling a gap in r²SCAN+rVV10 is usually too narrow, so it needn't be nearer the real one than the gap without."], "caution": "Some of these results are doubtful; see the notes after them.", "values": {"refractive_index_at_long_wavelengths": 2.15, "electronic_permittivity": 4.62, "refractive_index_at_589_nm": 2.21, "refractive_index_at_589_nm_by_polarisation": {"along a": 2.23, "along b": 2.23, "along c": 2.16}, "birefringence_at_long_wavelengths": 0.071, "birefringence_at_589_nm": 0.075, "abbe_number": 27, "onset_of_direct_absorption_at_1_per_μm_eV": 4.79, "onset_above_band_gap_eV": 0.28, "onset_of_direct_absorption_at_10_per_μm_eV": 5.08, "direct_absorption_at_589_nm_per_μm": 0, "efficiency_of_an_ideal_solar_cell_0.5_μm_thick_by_direct_absorption_percent": 0.0}, "structure": {"cell": {"a": 4.09, "b": 8.16, "c": 7.609}, "sites": [["La", "1a", 0, 0, 0], ["La", "2h", 0.5, 0.2495, 0.3295], ["Bi", "1b", 0, 0.5, 0.0209], ["O", "1c", 0.5, 0, 0.1664], ["O", "1d", 0.5, 0.5, 0.1624], ["O", "2g", 0, 0.2585, 0.1654], ["Br", "1a", 0, 0, 0.5183], ["Br", "1b", 0, 0.5, 0.5207], ["Br", "2h", 0.5, 0.2431, 0.803]], "relaxed_in": "r²SCAN+rVV10", "starting_structure": "a calculated one, made by putting other elements into a structure from the Materials Project or the Crystallography Open Database and relaxing it with the learned potential PET-OMat"}, "ground_state": {"method": "r²SCAN+rVV10", "program": "dft", "energy_above_hull_meV_per_atom": 7, "magnetic_order": "none"}, "notes_on_the_results": {"notes": ["Every transition is moved up by 0.69 eV, which makes the least direct gap 4.64 eV, as in HSE06. The band gap in HSE06 is 4.51 eV, and without phonons nothing is absorbed between the two.", "The transition across r²SCAN+rVV10's least direct gap, at the zone-boundary point k = (0, 0.5, 0.5), is weak: its Kane energy 2|p|²/m is 0.13 eV, as a mean over polarisations (0.00 along a, 0.00 along b and 0.40 along c). The first transition at that point whose mean Kane energy is 1 eV or more lies 0.63 eV higher.", "Some polarisation reaches 1 per μm at 4.77 eV, and at 4.89 eV all of them do, a spread of 0.11 eV. By axis, it is first reached at 4.89 eV along a, 4.81 eV along b and 4.77 eV along c.", "Up to 12 eV, the mean ε₂, smoothed by 0.1 eV, has peaks of 8.3 at 6.8 eV and 6.1 at 8.6 eV.", "Spin–orbit coupling, which is left out, narrows the least direct gap by 0.66 eV, and may move the onsets by as much.", "The remaining notes are on the crystal's structure and ground state.", "The crystal's strongest bonds, judged by their lengths, formed layers before its relaxation, and now form a three-dimensional network."]}, "run_times": {"this_property": ["HSE06 single point with band energies (12 atoms, 45 k-points, bands at 6 k-points): 22 s on 16 vCPUs (Intel Xeon).", "r²SCAN+rVV10 single point with independent-particle optics (12 atoms, 72 k-points, 36-point k-mesh for the optics, 135 bands, k·p interpolation between the k-points): 70 s on 4 vCPUs (AMD EPYC).", "r²SCAN+rVV10 single point with independent-particle optics (12 atoms, 72 k-points, 1 k-point for the optics, 62 empty bands): 76 s on 4 vCPUs (Intel Xeon).", "Together these used 16 vCPU-minutes."]}}